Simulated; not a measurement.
{"formula": "CaMgTe2", "space_group": "Pmmn", "property": "electric field gradients and quadrupole couplings", "method": {"name": "r²SCAN+rVV10", "program": "dft", "known_error": "In our tests on 74 crystals, 83 quadrupole couplings of various elements lay typically 10% from the measured ones, and within 25% four times in five, though small ones can be far off."}, "notes": ["The gradients are for atoms at rest. Vzz is the tensor's principal value of largest size. A coupling is the size of eQVzz/h, for the isotope's tabulated quadrupole moment Q (Stone, IAEA, INDC(NDS)-0833, 2021). A site's number counts its element's sites in the structure's order.", "Spin–orbit coupling is left out, which can move the gradients at and beside Te. In our tests it moved some heavy elements' by next to nothing, and Bi's in Bi₂Se₃ by over half.", "The remaining notes are on the crystal's structure and ground state.", "The gap in r²SCAN+rVV10 is typically 20 to 30% too narrow, by our tests.", "With spin–orbit coupling a gap in r²SCAN+rVV10 is usually too narrow, so it needn't be nearer the real one than the gap without."], "values": {"sites": {"Ca": {"Vzz_1e21_V_per_m2": -0.69, "asymmetry": 0.26, "isotope": "43Ca", "quadrupole_coupling_size_MHz": 0.679, "highest_NQR_line_MHz": 0.145}, "Mg": {"Vzz_1e21_V_per_m2": 0.62, "asymmetry": 0.26, "Vzz_axis": "along b (towards a neighbouring Te)", "isotope": "25Mg", "quadrupole_coupling_size_MHz": 2.98, "highest_NQR_line_MHz": 0.882}, "Te1": {"Vzz_1e21_V_per_m2": -6.65, "asymmetry": 0.24}, "Te2": {"Vzz_1e21_V_per_m2": 4.09, "asymmetry": 0.6}}}, "structure": {"origin_choice": 2, "cell": {"a": 4.315, "b": 6.201, "c": 8.675}, "sites": [["Ca", "2a", 0.25, 0.25, 0.1286], ["Mg", "2a", 0.25, 0.25, 0.6213], ["Te", "2b", 0.25, 0.75, 0.1397], ["Te", "2b", 0.25, 0.75, 0.6089]], "relaxed_in": "r²SCAN+rVV10", "starting_structure": "a calculated one from the Alexandria database"}, "ground_state": {"method": "r²SCAN+rVV10", "program": "dft", "energy_above_hull_meV_per_atom": 38, "magnetic_order": "none"}, "run_times": {"this_property": ["r²SCAN+rVV10 single point with electric field gradients (8 atoms, 180 k-points): 14 s on 4 vCPUs (AMD EPYC)."]}}